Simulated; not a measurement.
{"formula": "AcBiCr2O6", "space_group": "R3", "property": "Bader charges", "method": {"name": "r²SCAN+U (U = 1 eV on Cr), with Bader's analysis of the density", "program": "our DFT code", "known_error": "In our tests on over 100 crystals, our DFT code's and VASP's mean charges of an element differed by 0.01 e in the median, and by about 0.3 e at most, in perchlorates, where our DFT code's match a calculation with all the electrons."}, "notes": ["A Bader charge is not an oxidation state: in a salt it's usually smaller, and in an alloy it also counts how the atoms share the space.", "Our own script averages the atoms' charges, and gives any maximum of the density on a bond between two like atoms of a non-metal or metalloid to those atoms.", "The values leave out spin–orbit coupling.", "The remaining notes are on the crystal's structure and ground state.", "In our tests on oxides, the gap in r²SCAN with a U missed measured ones by 0.5 eV on average, and was about as often too wide as too narrow.", "With spin–orbit coupling a gap in r²SCAN+U is usually too narrow, so it needn't be nearer the real one than the gap without.", "r²SCAN+U can choose the wrong magnetic order, or give one to a crystal that really has none."], "structure": {"cell": {"a": 5.567, "c": 13.589}, "sites": [["Bi", "3a", 0, 0, 0], ["Cr", "3a", 0, 0, 0.2254], ["Cr", "3a", 0, 0, 0.7209], ["Ac", "3a", 0, 0, 0.4768], ["O", "9b", 0.1068, 0.3328, 0.3053], ["O", "9b", 0.1315, 0.7811, 0.7969]], "relaxed_in": "r²SCAN+U (U = 1 eV on Cr)", "starting_structure": "a calculated one from the Alexandria database"}, "values": {"mean_charges_e": {"Bi": 1.91, "Cr": 1.86, "Ac": 2.29, "O": -1.32}, "mean_basin_volumes_Å3": {"Bi": 17.4, "Cr": 7.5, "Ac": 19.5, "O": 11.6}}, "ground_state": {"method": "r²SCAN+U", "program": "our DFT code", "energy_above_hull_meV_per_atom": 12, "magnetic_order": "ferrimagnetic"}, "notes_on_the_results": {"notes": ["The remaining notes are on the crystal's structure and ground state.", "Its opposed Cr moments are equal, as in an antiferromagnet, and it counts as ferrimagnetic only because no symmetry relates their sites."]}, "run_times": {"this_property": ["Our DFT code, r²SCAN+U single point with Bader charges (10 atoms, 7×7×7 k-mesh, spin-polarised): 2.4 min on 4 vCPUs (Intel Xeon)."]}}